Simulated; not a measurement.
{"formula": "Ag3(SeO4)F", "space_group": "P-43m", "property": "lattice thermal conductivity", "of": {"temperature_K": 600}, "method": {"name": "the phonons' Boltzmann equation with three-phonon, four-phonon and isotope scattering, and wave-like tunnelling between branches, on forces from r²SCAN", "program": "The DFT code, phono3py 4.13 and FourPhonon 1.3, with our own scripts for the force constants", "known_error": "In our tests near 300 K, some in PBEsol, crystals that were too anharmonic for this method or had imaginary modes came out at 0.3 to 4 times the measured value."}, "notes": ["The crystal is taken as perfectly ordered, and any mixing of its elements on one kind of site, as in a solid solution, would usually lower the conductivity, and greatly if their masses differ widely.", "Wavevectors q are in the reciprocal axes of the conventional cell.", "The remaining notes are on the crystal's structure and ground state.", "r²SCAN puts Cu's and Ag's filled d levels too high, so such a compound's gap is typically 0.8 to 1.5 eV too narrow, and can close."], "caution": "Some of these results are doubtful; see the notes after them.", "values": {"conductivity_W_per_m_K": null}, "structure": {"cell": {"a": 5.101}, "sites": [["Ag", "3c", 0, 0.5, 0.5], ["Se", "1a", 0, 0, 0], ["O", "4e", 0.1874, 0.1874, 0.1874], ["F", "1b", 0.5, 0.5, 0.5]], "relaxed_in": "r²SCAN", "starting_structure": "a calculated one, made by putting other elements into a structure from the Materials Project or the Crystallography Open Database and relaxing it with the learned potential PET-OMat"}, "ground_state": {"method": "r²SCAN", "program": "dft", "energy_above_hull_meV_per_atom": 18, "magnetic_order": "none"}, "notes_on_the_results": {"notes": ["The conductivity isn't settled, since at 600 K the calculated widths of its phonons are on average 73.7% of their frequencies, counting none as over 100%, and we trust this perturbation theory only up to 8%. Without four-phonon scattering, whose calculated rates are unsure once they are so high, the mean width would be 45.0%. The fitted force constants give no imaginary phonon.", "The solution itself came to 1.07 W/(m K), as a mean over directions. That and the figures below may be far off, and count as no values. In our tests, crystals that were too anharmonic mostly came out at 0.4 to 0.9 times their measured conductivities, but CuI at 4 times. The force constants were fitted to the forces in 72 randomly displaced supercells, with Born charges found by perturbation theory with r²SCAN.", "The heat capacity is 2.65 MJ/(m³ K). In displacements as large as classical thermal motion's, the cubic forces are 26% of the harmonic ones. The strongest bonds set that figure, which says little of a loosely held atom. Over all the modes, most of which carry little heat, the phonons' widths are on average 73.7% of their frequencies, and would be 45.0% without four-phonon scattering. Four-phonon collisions make 55% of the scattering of those that carry the heat.", "Half of the heat is carried by phonons below 53 cm⁻¹, and nine tenths below 209, in a spectrum that reaches 848 and whose widest gap runs from 394 to 784. Half is carried by free paths of over 0.12 nm, in modes that hold 7.4% of the heat capacity. Half is carried by phonons that are faster than 1.3 km/s, and half by those that live longer than 0.11 ps. These medians follow whichever modes still carry the heat, so more scattering can raise them.", "By frequency, in steps of 50 cm⁻¹ from zero, the shares of the heat are 48, 23, 13, 5, 2, 0, 4 and 4%, with 1% above 400. By branch, counted from the lowest at each wavevector, the first 6 carry 11, 19, 10, 4, 5 and 10%, and the other 21 together 41%.", "These are the 8 modes with the largest shares of the heat on this mesh of 1,331 wavevectors, each with its number of equivalent wavevectors, its frequency, speed and lifetime, and their joint share: branch 3 at q = (1/11, 0, 0), ×6, 21 cm⁻¹, 3.4 km/s, 0.80 ps, 4.5%; branch 3 at q = (1/11, 1/11, 0), ×12, 29 cm⁻¹, 3.1 km/s, 0.31 ps, 2.5%; branch 2 at q = (2/11, 2/11, 1/11), ×24, 19 cm⁻¹, 2.8 km/s, 0.21 ps, 1.9%; branch 2 at q = (2/11, 1/11, 0), ×24, 19 cm⁻¹, 1.9 km/s, 0.37 ps, 1.6%; branch 2 at q = (2/11, 1/11, 1/11), ×24, 15 cm⁻¹, 1.9 km/s, 0.38 ps, 1.6%; branch 2 at q = (3/11, 2/11, 1/11), ×48, 26 cm⁻¹, 1.9 km/s, 0.17 ps, 1.5%; branch 2 at q = (1/11, 1/11, 0), ×12, 15 cm⁻¹, 1.7 km/s, 0.54 ps, 1.2%; branch 6 at q = (2/11, 1/11, 1/11), ×24, 52 cm⁻¹, 3.1 km/s, 0.09 ps, 1.1%. The modes nearest Γ also stand for the longer waves that the mesh misses, so their shares, and those of the lowest frequencies, depend on the mesh. The four-phonon rates are sampled at random, so the lifetime and share of a mode that is scattered mostly that way can be far off.", "It would be 9% higher without four-phonon scattering, the same with one isotope of each element, and the same by relaxation times, which treat every collision as resisting the flow. Tunnelling between modes gives 95% of it, or 1.0 W/(m K), which is left out of the shares of the heat above. In grains of 100 nm, whose walls scatter every phonon, it is 1.07 W/(m K), or 100% as much. That includes 1.0 W/(m K) of tunnelling, which was calculated again with the walls' scattering added to the modes' widths. Of the heat in those grains, tunnelling aside, half is carried below 53 cm⁻¹ and nine tenths below 209, and the lowest three branches carry 40%. Tunnelling isn't calculated again for the mean values without four-phonon scattering and with one isotope of each element, but is held at 1.0 W/(m K).", "By the fitted force constants, the lowest optical mode at Γ is 34 cm⁻¹, with 87% of its kinetic energy on Ag and 13% on O; and the lowest mode of the waves that double the cell, at M, is 19 cm⁻¹, with 66% of its kinetic energy on Ag, 16% on Se and 14% on O. Under 40 cm⁻¹ the fit can be off by tens of cm⁻¹, and can hide a weak instability. A mode can be low because its atoms are heavy, so these shares needn't show which atom is held most loosely.", "At 600 K its phonons are strongly damped. Heat then also shifts their frequencies, which is left out, and can change the value by a third or more.", "A separate calculation of its harmonic spectrum, by frozen waves, found no imaginary mode at its own wavevectors."]}, "run_times": {"this_property": ["Drawing of randomly displaced supercells: 1 s on 4 vCPUs (AMD EPYC).", "r²SCAN single point, 54 runs: from 9 s (36 atoms, 16 k-points) to 21 s (45 atoms, 24 k-points) on 16 vCPUs, summing to 11 min.", "r²SCAN single point, 22 runs: from 18 s (27 atoms, 18 k-points) to 30 s (27 atoms, 24 k-points) on 4 vCPUs (AMD EPYC), summing to 8.5 min.", "r²SCAN DFPT permittivity and Born charges with their ground state (9 atoms, 108 k-points, further k-points of its own for the field's response): 29 s on 4 vCPUs (AMD EPYC).", "phono3py and FourPhonon, phonon Boltzmann transport with three-phonon scattering and randomly sampled four-phonon processes, after a fit of force constants to given forces (9 atoms, 1,331 three-phonon q-points): 88 s on 16 vCPUs (AMD EPYC).", "Together these used 4.0 vCPU-hours."]}}